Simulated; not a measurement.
{"series": "Mo(CH2CHCH2)Cp(CO)2* + H* → Mo(CH2CHCH2)(CO)2* + CpH* (CpH is cyclopentadiene, C5H6) (Cp is cyclopentadienyl, C5H5), on the clean faces of conductors", "what_changes": "the face", "about": "These values are gathered from the members' own records, and the series may have further members that aren't given here. A pair of members is compared in the methods that have both. The methods disagree on it if two put it in opposite orders, each by more than any stated margin, and it's otherwise too close to tell if one is within that margin. Signs are counted likewise. A percentage is null where the mean size is within the margin. Agreement between methods doesn't show that they're right.", "quantities": [{"quantity": "the reaction's energy, in eV", "methods_and_checks": ["Plane-wave PAW DFT. rev-vdW-DF2 made the structures and vibrations, from starts that learned potentials proposed, and r²SCAN+rVV10, optB88-vdW and RPBE are single points on those structures. optB88-vdW is close kin to rev-vdW-DF2, so their agreement shows little, and RPBE has no dispersion, so it binds large fragments too weakly. A star marks what is adsorbed. Each fragment is alone in its cell on a clean face, where a film that grows is crowded and rough. Energies are electronic, with no zero-point energy unless they say so. Against 9 binding energies of H, O and small molecules on Ru, Rh and Ir, derived from measurements, the mean absolute error was 0.33 eV (29% of the mean size) in rev-vdW-DF2, 0.49 (43%) in r²SCAN+rVV10, 0.33 (29%) in optB88-vdW and 0.29 (25%) in RPBE. In rev-vdW-DF2, all of them were too strong. RPBE's error is mostly that of NH₃ and two alkanes, which it binds too weakly or not at all. In rev-vdW-DF2, 7 differences between them of over 0.2 eV (0.61 on average) were 25% off, and 100% had the right sign. So rev-vdW-DF2 missed our pass mark (0.2 eV and 25%, with differences under 50% off and 85% right in sign). Trends between faces are barely tested. No measured case had a halogen, a precursor or a large ligand, or was on Mo or a compound. In all 26 whole reactions that were checked against tabulated enthalpies (of metal halides, carbonyls and RuO₄), all four methods put the way from the gaseous precursor to the film too far uphill, by a mean 1.6 to 1.9 eV a molecule (47% to 57% of the mean size). Their spread doesn't show this error, and how it's shared among the steps is unknown."], "members": [{"member": "Mo(110)", "rev-vdW-DF2": 0.12, "r²SCAN+rVV10": 0.07, "optB88-vdW": 0.17, "RPBE": 0.21}, {"member": "Mo(111)", "rev-vdW-DF2": -0.24, "r²SCAN+rVV10": -0.26, "optB88-vdW": -0.2, "RPBE": -0.15}, {"member": "Mo(321)", "note": "Mo(CH2CHCH2)Cp(CO)2* has a ring that lies on the slab, and holds its Mo by only one carbon, so it's well on the way to splitting.", "rev-vdW-DF2": -0.38, "r²SCAN+rVV10": -0.51, "optB88-vdW": -0.48, "RPBE": -0.95}], "agreement": {"margin": 0.05, "all methods but RPBE": {"on_each_member's_sign": {"agree": 3, "disagree": 0}, "on_each_pair's_order": {"agree": 3, "disagree": 0}}, "all methods": {"on_each_member's_sign": {"agree": 3, "disagree": 0}, "on_each_pair's_order": {"agree": 3, "disagree": 0}}, "r²SCAN+rVV10 against rev-vdW-DF2": {"on_each_member's_sign": {"agree": 3, "disagree": 0}, "on_each_pair's_order": {"agree": 3, "disagree": 0}, "mean_difference": -0.0667, "mean_absolute_difference_as_percent_of_the_mean_size": 27.0, "mean_absolute_difference_in_changes_between_members_as_percent_of_their_mean_size": 22.0}, "optB88-vdW against rev-vdW-DF2": {"on_each_member's_sign": {"agree": 3, "disagree": 0}, "on_each_pair's_order": {"agree": 3, "disagree": 0}, "mean_difference": -0.00333, "mean_absolute_difference_as_percent_of_the_mean_size": 25.7, "mean_absolute_difference_in_changes_between_members_as_percent_of_their_mean_size": 30.0}, "RPBE against rev-vdW-DF2": {"on_each_member's_sign": {"agree": 3, "disagree": 0}, "on_each_pair's_order": {"agree": 3, "disagree": 0}, "mean_difference": -0.13, "mean_absolute_difference_as_percent_of_the_mean_size": 101.4, "mean_absolute_difference_in_changes_between_members_as_percent_of_their_mean_size": 132.0}}}, {"quantity": "the barrier, as the rise from the reactants to the highest of them, the top and the products, in eV", "methods_and_checks": ["Plane-wave PAW DFT. rev-vdW-DF2 made the structures and vibrations, from starts that learned potentials proposed, and r²SCAN+rVV10, optB88-vdW and RPBE are single points on those structures. optB88-vdW is close kin to rev-vdW-DF2, so their agreement shows little, and RPBE has no dispersion, so it binds large fragments too weakly. A star marks what is adsorbed. Each fragment is alone in its cell on a clean face, where a film that grows is crowded and rough. Energies are electronic, with no zero-point energy unless they say so. Against 15 barriers of small molecules on Ru, Rh, Ir and NiAl, derived from measurements (three are those of functionals that match molecular beams, one of them RPBE), the mean absolute error was 0.41 eV (46% of the mean size) in rev-vdW-DF2, 0.50 (55%) in r²SCAN+rVV10, 0.35 (39%) in optB88-vdW and 0.16 (18%) in RPBE. On average rev-vdW-DF2 put the 7 from the gas 0.56 eV (77%) too low, the 5 splittings on the surface 0.29 eV (31%) too low and the 3 recombinations 0.28 eV (22%) too high. In rev-vdW-DF2, 29 differences between them of over 0.2 eV (0.87 on average) were 58% off, and 86% had the right sign. So rev-vdW-DF2 missed our pass mark (0.2 eV and 25%, with differences under 50% off and 85% right in sign). RPBE met it. Trends between faces are barely tested. No measured case had a halogen, a precursor or a large ligand, or was on Mo or a silicide. In all 26 whole reactions that were checked against tabulated enthalpies (of metal halides, carbonyls and RuO₄), all four methods put the way from the gaseous precursor to the film too far uphill, by a mean 1.6 to 1.9 eV a molecule (47% to 57% of the mean size). Their spread doesn't show this error, and how it's shared among the steps is unknown."], "members": [{"member": "Mo(110)", "note": "On the lowest proposed path DFT couldn't converge this step's saddle, so the barrier is only an estimate, which may be too high or too low. ", "r²SCAN+rVV10": 3.11, "optB88-vdW": 2.82, "RPBE": 2.87}, {"member": "Mo(111)", "note": "On the lowest proposed path DFT couldn't converge this step's saddle, so the barrier is only an estimate, which may be too high or too low. ", "rev-vdW-DF2": 1.82, "r²SCAN+rVV10": 2.0, "optB88-vdW": 1.72, "RPBE": 1.79}, {"member": "Mo(321)", "note": "On the lowest proposed path DFT couldn't converge this step's saddle, so the barrier is only an estimate, which may be too high or too low. Mo(CH2CHCH2)Cp(CO)2* has a ring that lies on the slab, and holds its Mo by only one carbon, so it's well on the way to splitting. ", "rev-vdW-DF2": 1.22, "r²SCAN+rVV10": 1.38, "optB88-vdW": 1.29, "RPBE": 1.24}]}]}